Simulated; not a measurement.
{"formula": "Mg3Ni2In4", "space_group": "C2/m", "property": "orbital make-up of the electronic states", "method": {"name": "r²SCAN, with Löwdin's projections of the states", "program": "our DFT code", "known_error": "In our tests on 61 crystals, our DFT code and VASP agreed within 0.05 eV on a centre and 1 point on a share nine times in ten, but another choice of orbitals often changes a share by 10 to 60% of itself, and typically moves a centre by 0.1 eV, or by 0.3 for an early metal's d and 0.7 for a metal's p."}, "notes": ["Our DFT code projects the states on free atoms' orbitals, made orthogonal by Löwdin's method, and our own script averages over energy, so counts and shares are approximate.", "A shell's centre is the mean energy of the middle 80% of its filled states, over all its element's atoms, and its marks are the means around their 10% and 90% points. Its count includes its share of the bonds, so a formally empty shell has one too.", "Energies are from the Fermi level, and states are counted down to −12 eV, or −17 for In 5s and In 5p. A shell may have gaps between its marks, so its centre is a mean and needn't be a level. Weight in a distant band can pull a mark far out, and the centre too.", "Densities of states are of both spins, and are converged to about 5%, except beside narrow peaks and in dips. Those at the Fermi level are averaged over about 0.1 eV, so beside a steep edge they take in its tail.", "The rest of the states lies in shells that aren't named, such as most elements' outer s, or in no orbital, as between the atoms. Most metals' empty p shells aren't projected on, so their neighbours' counts and shares take in part of that weight.", "These states are calculated without spin–orbit coupling, which would split In 5p."], "values": {"filled_shells": {"Ni 3d": {"electrons_per_atom": 9.0, "centre_eV": -1.61, "lower_mark_eV": -2.7, "upper_mark_eV": -0.7}, "In 5s": {"electrons_per_atom": 1.3, "centre_eV": -5.73, "lower_mark_eV": -8.6, "upper_mark_eV": -1.7}, "In 5p": {"electrons_per_atom": 2.7, "centre_eV": -3.12, "lower_mark_eV": -6.9, "upper_mark_eV": -0.6}}, "states_at_the_fermi_level_per_eV_per_atom": 0.4, "mean_states_per_eV_per_atom_in_ranges_from_the_fermi_level": {"−1.5 to 0 eV": 0.88, "−0.3 to 0 eV": 0.46, "0 to 0.3 eV": 0.36, "0 to 1.5 eV": 0.35}, "shares_at_the_fermi_level_percent": {"In 5p": 43, "Ni 3d": 31, "In 5s": 9, "the rest": 16}, "states_at_the_fermi_level_per_eV_per_atom_of_its_element": {"Ni 3d": 0.56, "In 5s": 0.083, "In 5p": 0.39}}, "structure": {"cell": {"a": 10.382, "b": 4.264, "c": 8.136, "beta": 89.76}, "sites": [["Mg", "2a", 0, 0, 0], ["Mg", "4i", 0.383, 0, 0.2987], ["Ni", "4i", 0.2611, 0, 0.5869], ["In", "4i", 0.0924, 0, 0.3577], ["In", "4i", 0.3095, 0, 0.8956]], "relaxed_in": "r²SCAN", "starting_structure": "a calculated one from the Alexandria database"}, "ground_state": {"method": "r²SCAN", "program": "our DFT code", "energy_above_hull_meV_per_atom": 77, "magnetic_order": "none"}, "notes_on_the_results": {"notes": ["Within 1.5 eV of the Fermi level the density of states, per eV and atom and averaged over about 0.1 eV, is highest (1.31) at the lower end of that range. Within 1.5 eV of the Fermi level it is lowest (0.31) at +1.15 eV."]}, "run_times": {"this_property": ["Our DFT code, r²SCAN single point with density of states (9 atoms, 405 k-points, 2,312-point k-mesh for the density of states): 43 s on 16 vCPUs (AMD EPYC)."]}}